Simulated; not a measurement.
{"formula": "Cs3Ce3SnSe8", "space_group": "R-3m", "property": "a calculation that gave no result", "of": {"calculation": "magnetocrystalline anisotropy", "settings": {"functional": "r2SCAN", "self-consistent": false}}, "method": {"name": "magnetocrystalline anisotropy, for the crystal as relaxed in r²SCAN+rVV10", "program": "dft"}, "notes": ["The remaining notes are on the crystal's structure and ground state.", "r²SCAN leaves the 4f electron of trivalent Ce at the Fermi level, which can make an insulator a metal. A partly filled 4f shell has several states in r²SCAN, and a calculation can end in one that is up to 0.1 eV per atom above the lowest.", "r²SCAN+rVV10 can give a metal moments that are too large, or that the real one lacks, and can choose the wrong order."], "caution": "The crystal's structure or ground state is in some doubt; see the notes after the results.", "structure": {"cell": {"a": 8.544, "c": 25.35}, "sites": [["Cs", "9d", 0.5, 0, 0.5], ["Ce", "9e", 0.5, 0, 0], ["Sn", "3a", 0, 0, 0], ["Se", "6c", 0, 0, 0.27], ["Se", "18h", 0.1725, 0.8275, 0.6056]], "relaxed_in": "r²SCAN+rVV10", "starting_structure": "a calculated one from the Alexandria database"}, "ground_state": {"method": "r²SCAN+rVV10", "program": "dft", "energy_above_hull_meV_per_atom": 51, "magnetic_order": "ferromagnetic", "kind_of_order_is_decided_in_this_method": false}, "notes_on_the_results": {"notes": ["The anisotropy is not settled, since the spins' response to spin–orbit coupling could not be solved.", "The remaining notes are on the crystal's structure and ground state.", "The magnetic order is undecided, since the lowest states are too close to rank with confidence.", "The ground state's Fermi level lies about 0.4 eV below a gap of about 0.4 eV, with 2 holes between them for every 15 atoms."]}, "run_times": {"this_calculation": ["r²SCAN single point with force-theorem magnetic anisotropy, stopped by an error (15 atoms, 108 k-points, spin-polarised): 2.6 min on 16 vCPUs (Intel Xeon)."]}}